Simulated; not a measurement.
{"formula": "Bi2ZnTiO6", "space_group": "I4mm", "property": "spin–orbit splittings at the band edges", "method": {"name": "r²SCAN with spin–orbit coupling", "program": "dft", "known_error": "In our tests on 11 semiconductors with no atom heavier than tellurium, r²SCAN's split-off energies were typically 5% under the measured ones (in Carrier and Wei, arXiv:cond-mat/0403409), while its gaps are usually too narrow, and its spin splittings have had only one test against measurement (Sakano et al., arXiv:1205.3005)."}, "notes": ["The bands, and so the gap, were made self-consistent with spin–orbit coupling, with no atom moved.", "Coordinates of k are in the reciprocal axes of the conventional cell.", "The remaining notes are on the crystal's structure and ground state.", "The gap in r²SCAN is typically 20 to 30% too narrow, by our tests.", "With spin–orbit coupling a gap in r²SCAN is usually too narrow, so it needn't be nearer the real one than the gap without."], "structure": {"cell": {"a": 5.288, "c": 9.523}, "sites": [["Bi", "4b", 0, 0.5, 0], ["Zn", "2a", 0, 0, 0.2315], ["Ti", "2a", 0, 0, 0.6988], ["O", "2a", 0, 0, 0.4289], ["O", "2a", 0, 0, 0.8843], ["O", "8c", 0.2497, 0.2497, 0.6404]], "relaxed_in": "r²SCAN", "starting_structure": "a calculated one from the Open Quantum Materials Database"}, "values": {"r²SCAN_gap_without_the_coupling_eV": 1.99, "r²SCAN_gap_with_the_coupling_eV": 1.71, "valence_top_at": "near k = (0.49, 0.49, 0)", "conduction_bottom_at": "near k = (0.01, 0.01, 1)", "valence_spin_splitting_meV": 5, "valence_spin_splitting_coefficient_α_eV_Å": 0.16, "conduction_spin_splitting_meV": 23, "conduction_spin_splitting_coefficient_α_eV_Å": 0.49}, "ground_state": {"method": "r²SCAN", "program": "dft", "energy_above_hull_meV_per_atom": 50, "magnetic_order": "none"}, "notes_on_the_results": {"notes": ["Without the coupling, neither edge is a threefold level that lies clear of the other bands, so no split-off energy is given.", "Spins at the valence edge: the band's two branches lie 5.0 meV apart. The edge lies 0.016 Å⁻¹ from the zone-boundary point k = (0.5, 0.5, 0), where time reversal makes them meet, and under 1 meV higher than the band there. Near that point they part by 2αk, with a linear coefficient α of 0.16 eV Å along [1 1 0] and next to nothing across it. The spins keep mostly to one axis, along [1 −1 0]. Their component along it makes up 100% of their squared length, with each direction of k weighted by its splitting squared. The points that are equivalent to it, or nearly, have other axes, and over them all the share is 50%. Rashba's pattern makes up 51% of the spins' squared length, with the same weights.", "Spins at the conduction edge: the band's two branches lie 23 meV apart. The edge lies 0.023 Å⁻¹ from the zone-boundary point k = (0, 0, 1), where time reversal makes them meet, and 5.4 meV lower than the band there. Near that point they part by 2αk, with a linear coefficient α of 0.49 eV Å across [0 0 1] and next to nothing along it. The spins circle round the point at right angles to k, in Rashba's pattern. Their component along any one axis makes up at most 50% of their squared length, with each direction of k weighted by its splitting squared. Rashba's pattern makes up 100% of the spins' squared length, with the same weights.", "The remaining notes are on the crystal's structure and ground state.", "Another structure of this formula, one from the Materials Project in space group Cm, lies 15 meV per atom below the crystal."]}, "run_times": {"this_property": ["r²SCAN+SOC single point with band energies (10 atoms, 75 k-points, with a search for the band edges over many further k-points): 21 s on 16 vCPUs (AMD EPYC)."]}}